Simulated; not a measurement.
{"formula": "FePd6Cu2", "space_group": "Fmmm", "property": "relaxed structure and formation energy", "method": {"name": "r²SCAN", "program": "dft", "known_error": "On magnetic metals in our tests, it missed measured formation enthalpies by 0.08 eV per atom and volumes by 2% on average. Its competing phases and elements may have used any of our builds. Put on one zero, their energies agreed within 0.13 meV per atom in nine of ten, but about one magnetic run in fifty ended in another state."}, "notes": ["A learned potential took the relaxation's first steps, and DFT finished it. No distortion of lower symmetry was looked for, except any that an order of spins or orbitals brings, so the crystal may be unstable against one.", "The hull is built from a list of measured and predicted phases of these elements, in the same method. Most of those were relaxed by a learned potential and then loosely by DFT, which in a few left the potential's cell as it was.", "In our tests the cohesive energies of 22 transition metals missed by 0.4 eV per atom on average, and a compound carries its elements' errors in proportion.", "The states at the Fermi level are averaged over about 0.1 eV.", "A label such as Pd1 counts that element's sites, in the structure's order.", "The formation energy is relative to ferromagnetic bcc Fe, fcc Pd (ferromagnetic in r²SCAN, unlike the real metal; the moments lower that metal by about 10 meV per Pd atom) and fcc Cu.", "Our list of phases has no other structure of this formula, so none was compared.", "r²SCAN puts the magnetic metals Cr, Fe and Co too low in energy beside many of their compounds, so one that has been made can seem unstable, most of all where that element is among its competing phases. In our tests, the formation energies of CoSb, Co₂P, Zr₂Co, HfCo₂, FeGe, FeSi and Cr₃Si lay about 0.1 to 0.2 eV per atom above measured ones, but those of Pt's alloys with Cr or Fe (CrPt₃, FePt, FePt₃ and Fe₃Pt) lay about as far below.", "r²SCAN can give a metal moments that are too large, or that the real one lacks, and can choose the wrong order."], "structure": {"cell": {"a": 3.949, "b": 10.793, "c": 11.774}, "sites": [["Fe", "4a", 0, 0, 0], ["Pd", "8h", 0, 0.3445, 0], ["Pd", "16m", 0, 0.1577, 0.1654], ["Cu", "8i", 0, 0, 0.3305]], "relaxed_in": "r²SCAN", "before_relaxation": {"source": "a guess, made by putting other elements into another crystal's structure, and relaxing or resizing it with learned potentials", "space_group": "Fmmm", "cell": {"a": 3.948, "b": 10.802, "c": 11.8}, "sites": [["Fe", "4a", 0, 0, 0], ["Pd", "8h", 0, 0.3447, 0], ["Pd", "16m", 0, 0.1581, 0.1654], ["Cu", "8i", 0, 0, 0.3303]]}}, "values": {"formation_energy_eV_per_atom": -0.145, "energy_above_hull_meV_per_atom": 0, "cohesive_energy_eV_per_atom": 4.26, "band_gap_eV": 0.0, "states_at_fermi_level_per_eV_per_atom": 0.43, "unenhanced_sommerfeld_coefficient_mJ_per_K2_per_mol_of_atoms": 1.02, "density_g_per_cm3": 10.87, "volume_Å3_per_atom": 13.94, "magnetic_order": "ferromagnetic", "kind_of_order_is_decided_in_this_method": true, "net_moment_μB_per_formula_unit": 4.82, "dimensions_of_bonding": 3, "is_polar": false, "nearest_neighbours_Å": {"Pd–Cu": 2.58, "Fe–Pd": 2.59}, "neighbours": {"Fe": "8 Pd at 2.59 Å and 4 Cu at 2.81 Å [cuboctahedron]", "Pd1": "2 Fe at 2.59 Å, 2 Cu at 2.61 Å and 8 Pd (4 at 2.77, 2 at 2.80 and 2 at 2.84 Å) [cuboctahedron]", "Pd2": "3 Cu (1 at 2.58 and 2 at 2.61 Å), 1 Fe at 2.59 Å and 8 Pd (2 at 2.77, 5 at 2.80 and 1 at 2.82 Å) [cuboctahedron]", "Cu": "8 Pd (2 at 2.58 and 6 at 2.61 Å), 2 Cu at 2.74 Å and 2 Fe at 2.81 Å [cuboctahedron]"}, "shortest_distances_of_other_pairs_Å": {"Fe–Fe": 3.95}, "lowest_mixture_of_other_formulas": [{"formula": "FePd5", "space_group": "Cmmm", "share_of_atoms": 0.5, "formation_energy_eV_per_atom": -0.135, "structure_is_from": "Alexandria"}, {"formula": "FePd6Cu5", "space_group": "Cmmm", "share_of_atoms": 0.333, "formation_energy_eV_per_atom": -0.155, "structure_is_from": "Alexandria"}, {"formula": "PdCu", "space_group": "Pm-3m", "share_of_atoms": 0.167, "formation_energy_eV_per_atom": -0.124, "structure_is_from": "the Materials Project"}], "energy_above_that_mixture_meV_per_atom": -5}, "notes_on_the_results": {"notes": ["The relaxed crystal is itself among the listed phases, one built by analogy with a form of FeNi₂Pd₆."]}, "run_times": {"relaxation_and_ground_state": ["The learned potential PET-OMat, first guess at the structure, which DFT may not use (9 atoms): 12 s on 4 vCPUs (AMD EPYC).", "r²SCAN single point, 5 runs (9 atoms): from 17 s (324 k-points, light settings) to 32 s (320 k-points, spin-polarised, light settings) on 4 vCPUs (Intel Xeon), summing to 2.1 min.", "r²SCAN single point, 7 runs (spin-polarised): from 24 s (18 atoms, 160 k-points, light settings) to 95 s (36 atoms, 80 k-points, light settings) on 16 vCPUs (Intel Xeon), summing to 5.9 min.", "r²SCAN relaxation (9 atoms, 375 k-points, spin-polarised, 6 steps): 42 s on 16 vCPUs (Intel Xeon).", "r²SCAN single point with band energies (9 atoms, 900 k-points, bands at 373 k-points, spin-polarised): 48 s on 16 vCPUs (Intel Xeon).", "Together these used 2.1 vCPU-hours."]}}